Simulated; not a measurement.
{"formula": "K2SiO2S", "space_group": "P-1", "property": "spin–orbit splittings at the band edges", "method": {"name": "r²SCAN with spin–orbit coupling", "program": "dft", "known_error": "In our tests on 11 semiconductors with no atom heavier than tellurium, r²SCAN's split-off energies were typically 5% under the measured ones (in Carrier and Wei, arXiv:cond-mat/0403409), while its gaps are usually too narrow, and its spin splittings have had only one test against measurement (Sakano et al., arXiv:1205.3005)."}, "notes": ["The bands, and so the gap, were made self-consistent with spin–orbit coupling, with no atom moved.", "The crystal has an inversion, which with time reversal keeps every level twofold, so no band's spins are split.", "Coordinates of k are in the reciprocal axes of the conventional cell.", "The remaining notes are on the crystal's structure and ground state.", "The gap in r²SCAN is typically 20 to 30% too narrow, by our tests."], "caution": "The crystal's structure or ground state is in some doubt; see the notes after the results.", "values": {"r²SCAN_gap_without_the_coupling_eV": 4.14, "r²SCAN_gap_with_the_coupling_eV": 4.14, "valence_top_at": "zone-boundary point k = (0.5, 0.5, 0)", "conduction_bottom_at": "Γ", "valence_spin_splitting_meV": 0, "valence_spin_splitting_coefficient_α_eV_Å": 0, "conduction_spin_splitting_meV": 0, "conduction_spin_splitting_coefficient_α_eV_Å": 0}, "structure": {"cell": {"a": 6.425, "b": 6.284, "c": 6.846, "alpha": 74.7, "beta": 70.15, "gamma": 71.62}, "sites": [["K", "2i", 0.1107, 0.1471, 0.1994], ["K", "2i", 0.4064, 0.5623, 0.26], ["Si", "2i", 0.3862, 0.0207, 0.6815], ["O", "2i", 0.3714, 0.9038, 0.4888], ["O", "2i", 0.434, 0.8378, 0.8794], ["S", "2i", 0.1239, 0.313, 0.7286]], "relaxed_in": "r²SCAN", "starting_structure": "a calculated one from the Open Quantum Materials Database"}, "ground_state": {"method": "r²SCAN", "program": "dft", "energy_above_hull_meV_per_atom": 63, "magnetic_order": "none"}, "notes_on_the_results": {"notes": ["Without the coupling, neither edge is a threefold level that lies clear of the other bands, so no split-off energy is given.", "The remaining notes are on the crystal's structure and ground state.", "The crystal's relaxation moved far from the starting structure."]}, "run_times": {"this_property": ["r²SCAN+SOC single point with band energies (12 atoms, 36 k-points, with a search for the band edges over many further k-points): 6 s on 16 vCPUs (AMD EPYC)."]}}